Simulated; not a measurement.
{"formula": "Ni2ZnGa", "space_group": "P4/mmm", "property": "plasma frequency and Fermi velocity", "method": {"name": "r²SCAN", "program": "The DFT code and BoltzTraP2 26.3.1", "known_error": "In our tests on 28 metals, its plasma frequencies missed the measured ones by 13% in the median and were mostly too high, most of all in the magnets Fe and FeSn, at 1.7 and 2.6 times the measured."}, "notes": ["BoltzTraP2 interpolated the bands from 936 irreducible k-points. The sums over the Fermi surface are at 300 K, without spin–orbit coupling. The plasma frequency is Drude's, unscreened. All electrons are taken to have one mean free path λ, which isn't calculated. Correlations that make electrons heavier are left out."], "caution": "The crystal's structure or ground state is in some doubt; see the notes after the results.", "values": {"plasma_frequency_eV": 6.65, "rms_fermi_velocity_1e5_m_per_s": 6.17, "resistivity_times_mean_free_path_1e-16_ohm_m2": 7.23, "lowest_plasma_frequency_eV": 6.42, "highest_plasma_frequency_eV": 7.08, "resistivity_times_mean_free_path_along_best_axis_1e-16_ohm_m2": 7.11, "resistivity_times_mean_free_path_along_worst_axis_1e-16_ohm_m2": 7.29}, "structure": {"cell": {"a": 4.01, "c": 2.921}, "sites": [["Ni", "2e", 0, 0.5, 0.5], ["Zn", "1a", 0, 0, 0], ["Ga", "1c", 0.5, 0.5, 0]], "relaxed_in": "r²SCAN", "starting_structure": "a calculated one from the Open Quantum Materials Database"}, "ground_state": {"method": "r²SCAN", "program": "dft", "energy_above_hull_meV_per_atom": 11, "magnetic_order": "none"}, "notes_on_the_results": {"notes": ["The plasma frequency is 6.42 eV in the ab plane and 7.08 along c, with a root mean square of 6.65. On their own k-mesh, these sums have 0.52 states per eV and atom at the Fermi level.", "The resistivity times λ is 7.29 × 10⁻¹⁶ Ω m² in the ab plane and 7.11 along c, with a harmonic mean of 7.23.", "The remaining notes are on the crystal's structure and ground state.", "The crystal's relaxation began in space group Cmmm with 4 atoms in the primitive cell, and ended within 0.03 Å of the higher symmetry of space group P4/mmm.", "Another structure of this formula, one from the Materials Project in space group Fm-3m, lies 8 meV per atom below the crystal."]}, "run_times": {"this_property": ["r²SCAN single point with band energies, 5 runs (4 atoms, 882 k-points): from 8 s (bands at 150 k-points) to 11 s (bands at 320 k-points) on 4 vCPUs, summing to 49 s.", "BoltzTraP2, band interpolation and Boltzmann transport, 3 runs (4 atoms, 3 bands): from 8 s (150 irreducible k-points) to 12 s (936 irreducible k-points) on 4 vCPUs (Intel Xeon), summing to 30 s.", "Together these used 5.3 vCPU-minutes."]}}